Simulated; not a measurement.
{"formula": "Cd2Os2O7", "space_group": "Fd-3m", "property": "phonon spectrum", "method": {"name": "harmonic phonons by finite displacements in r²SCAN", "program": "The DFT code for the forces and phonopy 4.13 for the interpolation, with our own scripts for the force constants and sums", "known_error": "In our tests of r²SCAN on magnetic insulators, mostly with a U, the highest optical frequency at Γ, without any longitudinal shift, was typically 1% from the measured one and at worst 35% (17 crystals), and the entropy, which lacks the spins' part, up to 22% too low (4)."}, "notes": ["The force constants are from frozen waves at 4 distinct wavevectors, on a superlattice that is at least 14 Å across.", "Its magnetic state has less symmetry than its space group, as has any distortion that comes with it, which can split modes, and where it makes two kinds of one named point, the softer is listed.", "The LO–TO splitting is from Born charges and ε∞ found by perturbation theory with PBEsol+U, on the crystal as relaxed in PBEsol+U, with a U of 2.5 eV on Os, so the longitudinal modes and the highest frequency are less sure than the rest.", "The sums over the modes are given whether or not the crystal survives to each temperature, and leave out anharmonicity, thermal expansion and the spins' part.", "An instability between the calculated wavevectors could be missed, as could a weak one to a uniform strain.", "The Debye temperature is that of a Debye spectrum with the same mean frequency, and can lie far from the usual one, which rests on the sound waves.", "The dispersion's lines are in the reciprocal axes of the conventional cell, and run from Γ up to the wave that doubles the primitive cell. A point with * is interpolated, which is least sure for the lowest branches, and can make a real mode imaginary. At ζ = 0 the longitudinal modes have their shift for that direction. The moments make some equivalent directions unlike. Each line is only one of those, and its indices don't say which.", "The values leave out spin–orbit coupling.", "The remaining notes are on the crystal's structure and ground state.", "With spin–orbit coupling a gap in r²SCAN is usually too narrow, so it needn't be nearer the real one than the gap without.", "The magnetic orders were compared without spin–orbit coupling, which is strong on Os, and can change which is lowest.", "r²SCAN can choose the wrong magnetic order, or give one to a crystal that really has none."], "caution": "The crystal's structure or ground state is in some doubt; see the notes after the results.", "values": {"has_imaginary_modes": false, "highest_frequency_cm-1": 816, "optical_frequencies_at_gamma_cm-1": [76, 78, 78, 82, 85, 88, 88, 88, 97, 113, 113, 130, 130, 132, 149, 172, 173, 181, 181, 202, 207, 207, 213, 216, 232, 232, 244, 252, 281, 300, 300, 311, 324, 340, 340, 350, 361, 378, 378, 378, 393, 393, 425, 425, 426, 433, 449, 460, 483, 483, 500, 562, 583, 583, 640, 645, 645, 746, 746, 748, 813, 813, 816], "frequencies_at_zone_boundary_cm-1": {"X": [61, 72, 76, 81, 82, 83, 84, 84, 100, 100, 106, 114, 130, 137, 137, 141, 149, 149, 154, 159, 159, 163, 190, 192, 209, 209, 234, 234, 254, 254, 260, 260, 262, 309, 309, 315, 319, 349, 359, 359, 362, 367, 392, 403, 407, 407, 409, 427, 429, 429, 464, 481, 481, 494, 560, 618, 643, 651, 651, 678, 748, 757, 782, 782, 806, 813], "L": [64, 66, 67, 69, 81, 86, 87, 94, 95, 97, 98, 100, 111, 124, 134, 138, 140, 146, 146, 172, 178, 185, 185, 196, 200, 214, 224, 227, 234, 248, 263, 276, 284, 288, 303, 323, 339, 347, 355, 373, 374, 376, 387, 392, 407, 408, 422, 423, 437, 448, 452, 474, 495, 500, 572, 581, 642, 646, 662, 721, 723, 749, 763, 793, 812, 814]}, "dispersion_cm-1": {"(ζ, 0, 0)": {"ζ = 0": [0, 0, 0, 76, 78, 78, 82, 85, 88, 88, 90, 97, 113, 118, 130, 130, 132, 149, 172, 173, 181, 181, 202, 207, 213, 214, 216, 232, 232, 244, 252, 281, 300, 300, 311, 324, 340, 345, 351, 361, 378, 378, 386, 393, 414, 425, 426, 426, 433, 449, 460, 483, 487, 500, 562, 583, 637, 640, 645, 677, 746, 748, 753, 813, 816, 816], "ζ = 1/2*": [47, 48, 76, 79, 80, 82, 86, 89, 91, 96, 98, 107, 113, 113, 121, 124, 130, 147, 170, 171, 185, 195, 196, 197, 198, 215, 226, 228, 238, 244, 248, 270, 294, 295, 301, 315, 337, 343, 359, 365, 376, 380, 382, 395, 412, 418, 418, 435, 440, 443, 456, 483, 484, 503, 565, 588, 643, 645, 668, 694, 740, 750, 751, 805, 811, 814], "ζ = 1": [63, 66, 76, 78, 80, 83, 83, 85, 97, 104, 104, 108, 127, 130, 135, 143, 151, 158, 163, 164, 165, 173, 181, 187, 206, 213, 227, 241, 243, 247, 253, 262, 274, 288, 300, 308, 334, 347, 350, 371, 376, 385, 388, 388, 397, 412, 416, 433, 440, 448, 457, 483, 486, 505, 569, 592, 650, 654, 713, 715, 716, 752, 758, 781, 810, 813]}, "(ζ, ζ, 0)": {"ζ = 0": [0, 0, 0, 76, 78, 78, 82, 85, 88, 88, 90, 97, 113, 118, 130, 130, 132, 149, 172, 173, 181, 181, 202, 207, 213, 214, 216, 232, 232, 244, 252, 281, 300, 300, 311, 324, 340, 345, 351, 361, 378, 378, 386, 393, 414, 425, 426, 426, 433, 449, 460, 483, 487, 500, 562, 583, 637, 640, 645, 677, 746, 748, 753, 813, 816, 816], "ζ = 1/2*": [58, 64, 77, 80, 81, 86, 88, 91, 95, 96, 104, 110, 112, 115, 123, 133, 137, 143, 163, 168, 171, 181, 188, 197, 209, 216, 219, 223, 248, 254, 259, 269, 282, 292, 301, 314, 340, 344, 363, 363, 375, 376, 379, 401, 407, 410, 422, 432, 435, 444, 450, 483, 485, 502, 564, 598, 640, 644, 657, 716, 735, 749, 756, 793, 813, 815], "ζ = 1": [61, 72, 76, 81, 82, 83, 84, 84, 100, 100, 106, 114, 130, 137, 137, 141, 149, 149, 154, 159, 159, 163, 190, 192, 209, 209, 234, 234, 254, 254, 260, 260, 262, 309, 309, 315, 319, 349, 359, 359, 362, 367, 392, 403, 407, 407, 409, 427, 429, 429, 464, 481, 481, 494, 560, 618, 643, 651, 651, 678, 748, 757, 782, 782, 806, 813]}, "(ζ, ζ, ζ)": {"ζ = 0": [0, 0, 0, 76, 78, 78, 82, 85, 88, 88, 89, 102, 113, 117, 130, 130, 132, 149, 173, 174, 181, 181, 203, 207, 213, 214, 216, 232, 232, 244, 252, 281, 300, 300, 318, 324, 340, 344, 351, 361, 378, 378, 386, 393, 409, 425, 425, 426, 433, 449, 460, 483, 486, 500, 568, 583, 637, 640, 645, 666, 746, 747, 761, 813, 815, 816], "ζ = 1/4*": [39, 41, 75, 76, 79, 81, 83, 88, 91, 93, 100, 105, 110, 116, 119, 128, 130, 143, 165, 176, 179, 191, 197, 205, 209, 211, 219, 229, 231, 248, 259, 273, 290, 296, 314, 321, 333, 347, 352, 374, 375, 380, 383, 400, 407, 412, 422, 426, 439, 447, 456, 477, 490, 501, 570, 582, 641, 642, 652, 686, 740, 749, 762, 805, 813, 815], "ζ = 1/2": [64, 66, 67, 69, 81, 86, 87, 94, 95, 97, 98, 100, 111, 124, 134, 138, 140, 146, 146, 172, 178, 185, 185, 196, 200, 214, 224, 227, 234, 248, 263, 276, 284, 288, 303, 323, 339, 347, 355, 373, 374, 376, 387, 392, 407, 408, 422, 423, 437, 448, 452, 474, 495, 500, 572, 581, 642, 646, 662, 721, 723, 749, 763, 793, 812, 814]}}, "density_of_states": {"bin_width_cm-1": 50, "percent_of_modes": [1, 15, 12, 9, 9, 7, 6, 9, 9, 5, 1, 3, 2, 3, 3, 3, 3]}, "mean_frequency_cm-1": 331, "mean_frequency_by_element_cm-1": {"Cd": 114, "Os": 200, "O": 430}, "debye_temperature_of_the_mean_frequency_K": 635, "widest_gap_cm-1": 55, "branch_groups": [{"branches": 54, "range_cm-1": [0, 505], "kinetic_energy_percent": {"O": 56, "Cd": 22, "Os": 22}}, {"branches": 2, "range_cm-1": [560, 618], "kinetic_energy_percent": {"O": 97}}, {"branches": 10, "range_cm-1": [635, 816], "kinetic_energy_percent": {"O": 98}}], "zero_point_energy_meV_per_atom": 61.5, "vibrational_free_energy_meV_per_atom": {"50 K": 61, "100 K": 59, "200 K": 48, "298 K": 28, "600 K": -68, "1000 K": -252}, "vibrational_entropy_J_per_K_mol_atoms": {"50 K": 2.0, "100 K": 6.6, "200 K": 15.4, "298 K": 22.6, "600 K": 37.8, "1000 K": 49.9}, "isochoric_heat_capacity_J_per_K_mol_atoms": {"50 K": 4.2, "100 K": 9.4, "200 K": 16.1, "298 K": 19.6, "600 K": 23.2, "1000 K": 24.3}, "isochoric_specific_heat_at_298_K_J_per_g_K": 0.301, "mean_on_site_force_constant_N_per_m": {"Cd": 116, "Os": 607, "O": 213}, "rms_displacement_along_one_axis_at_298_K_Å": {"Cd": 0.089, "Os": 0.051, "O": 0.087}, "rms_displacement_along_one_axis_at_0_K_Å": {"Cd": 0.04, "Os": 0.025, "O": 0.057}}, "measured": ["The measured highest Raman-active phonon that isn't an LO mode is about 774 cm⁻¹, at 15 K, by Raman scattering, on a single crystal (Nguyen et al., Nature Communications, 2017).", "A measured frequency includes anharmonicity, which a harmonic one leaves out, and a mode that the measurement doesn't see can lie higher.", "Measured: Debye temperature 463 K (pyrochlore, single crystal, calorimetric, heat-pulse calorimetry).", "Measured: Debye temperature 354 K (polycrystal, calorimetric, T^3 term of heat capacity).", "Measured: highest zone-centre phonon 774.3 cm⁻¹ (cubic pyrochlore, single crystal, 15 K, Raman scattering)."], "structure": {"origin_choice": 2, "cell": {"a": 10.196}, "sites": [["Cd", "16c", 0, 0, 0], ["Os", "16d", 0.5, 0.5, 0.5], ["O", "8a", 0.125, 0.125, 0.125], ["O", "48f", 0.4309, 0.125, 0.125]], "relaxed_in": "r²SCAN", "starting_structure": "a calculated one from the Materials Project"}, "ground_state": {"method": "r²SCAN", "program": "dft", "energy_above_hull_meV_per_atom": 0, "magnetic_order": "antiferromagnetic"}, "notes_on_the_results": {"notes": ["The optical frequencies at Γ are without the shift of the longitudinal modes, which takes none above the highest.", "The zone's boundary is listed only where a wave doubles the cell. The softest mode there has 41% of its kinetic energy on Os, 37% on Cd and 22% on O. O moves furthest.", "The forces are those of its calculated antiferromagnetic order at 0 K.", "The remaining notes are on the crystal's structure and ground state.", "In its magnetic order, a distortion shifts atoms by up to 0.07 Å, which is averaged out in the structure that is given.", "The ground state's band edges weren't searched for again with spin–orbit coupling, so its gap with that may be too wide.", "Without a U, the gap in r²SCAN of a compound with moments on an open d shell can be several times too narrow."]}, "run_times": {"this_property": ["r²SCAN single point, 83 runs (spin-polarised): from 49 s (44 atoms, 108 k-points) to 5.7 min (88 atoms, 54 k-points) on 16 vCPUs (AMD EPYC), summing to 4.5 h.", "PBEsol+U single point, 6 runs (44 atoms, 36 k-points, spin-polarised): 40 to 92 s each on 4 vCPUs (AMD EPYC), summing to 6.5 min.", "PBEsol+U single point, 2 runs (44 atoms, spin-polarised): 37 s (128 k-points) and 51 s (72 k-points) on 16 vCPUs.", "PBEsol+U search for the lowest filling of the orbitals (44 atoms, 4 k-points, spin-polarised, light settings): 19 s on 4 vCPUs (AMD EPYC).", "PBEsol+U relaxation (44 atoms, 36 k-points, spin-polarised, 9 steps): 48 s on 16 vCPUs (AMD EPYC).", "PBEsol+U single point with band energies, 2 runs (44 atoms, 72 k-points, spin-polarised): 33 s (bands at 8 k-points) and 87 s (bands at 48 k-points) on 16 vCPUs (AMD EPYC).", "PBEsol+U DFPT permittivity and Born charges with their ground state (44 atoms, 72 k-points, further k-points of its own for the field's response, spin-polarised): 3.8 min on 16 vCPUs (AMD EPYC).", "phonopy, phonon spectrum and thermal properties from given force constants (22 atoms): 8 s on 4 vCPUs (AMD EPYC).", "phonopy, phonon density of states from given force constants (22 atoms): 4 s on 4 vCPUs (AMD EPYC).", "phonopy, phonon dispersion from given force constants (22 atoms): 1 s on 4 vCPUs (AMD EPYC).", "Together these used 74 vCPU-hours."]}}